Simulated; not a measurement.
{"formula": "CaCo3Pd4O12", "space_group": "Im-3", "property": "orbital make-up of the electronic states", "method": {"name": "r²SCAN+U (U = 2.3 eV on Co), with Löwdin's projections of the states", "program": "our DFT code", "known_error": "In our tests on eleven compounds of Cr to Ni, VASP's U, which acts on other orbitals than our DFT code's, gave the d states 1 to 9 points more of the valence edge, in one made the lowest empty state another band's, and moved the d states' centre up by up to 0.4 eV and the anion's p down by up to 0.6 in the five where those were compared, while another choice of orbitals often changes a share by 10 to 60% of itself."}, "notes": ["Our DFT code projects the states on free atoms' orbitals, made orthogonal by Löwdin's method, and our own script averages over energy, so counts and shares are approximate.", "A shell's centre is the mean energy of the middle 80% of its filled states, over all its element's atoms, and its marks are the means around their 10% and 90% points. Its count includes its share of the bonds, so a formally empty shell has one too.", "What a shell has below the lowest energy that is counted, as in the 2s bands of N, O and F, is left out, so its count can be short.", "Energies are from the Fermi level, and states are counted down to −12 eV. A shell may have gaps between its marks, so its centre is a mean and needn't be a level. Weight in a distant band can pull a mark far out, and the centre too.", "The U lowers the filled states of the shell that it acts on and raises the empty ones, so these figures depend on its size.", "Densities of states are of both spins, and are converged to about 5%, except beside narrow peaks and in dips. Those at the Fermi level are averaged over about 0.1 eV, so beside a steep edge they take in its tail.", "The rest of the states lies in shells that aren't named, such as most elements' outer s, or in no orbital, as between the atoms. Most metals' empty p shells aren't projected on, so their neighbours' counts and shares take in part of that weight.", "The empty d shell of Ca is projected on for the shares, and not for the counts.", "The d shell of Ca is wide enough to take in part of the neighbours' states, so its weight at the Fermi level can be too high.", "The remaining notes are on the crystal's structure and ground state.", "r²SCAN+U can choose the wrong magnetic order, or give one to a crystal that really has none."], "caution": "The crystal's structure or ground state is in some doubt; see the notes after the results.", "values": {"filled_shells": {"Co 3d": {"electrons_per_atom": 7.1, "centre_eV": -3.93, "lower_mark_eV": -6.7, "upper_mark_eV": -1.9}, "Pd 4d": {"electrons_per_atom": 8.0, "centre_eV": -4.31, "lower_mark_eV": -7.3, "upper_mark_eV": -1.3}, "O 2p": {"electrons_per_atom": 5.0, "centre_eV": -4.32, "lower_mark_eV": -7.1, "upper_mark_eV": -1.4}}, "states_at_the_fermi_level_per_eV_per_atom": 0.37, "mean_states_per_eV_per_atom_in_ranges_from_the_fermi_level": {"−1.5 to 0 eV": 0.41, "−0.3 to 0 eV": 0.28, "0 to 0.3 eV": 0.45, "0 to 1.5 eV": 0.31}, "shares_at_the_fermi_level_percent": {"O 2p": 41, "Pd 4d": 35, "Co 3d": 14, "the rest": 10}, "states_at_the_fermi_level_per_eV_per_atom_of_its_element": {"Ca 3d": 0.022, "Co 3d": 0.35, "Pd 4d": 0.64, "O 2p": 0.25}}, "structure": {"cell": {"a": 7.506}, "sites": [["Ca", "2a", 0, 0, 0], ["Co", "6b", 0, 0.5, 0.5], ["Pd", "8c", 0.25, 0.25, 0.25], ["O", "24g", 0, 0.1709, 0.313]], "relaxed_in": "r²SCAN+U (U = 2.3 eV on Co)", "starting_structure": "a calculated one from the Open Quantum Materials Database"}, "ground_state": {"method": "r²SCAN+U", "program": "our DFT code", "energy_above_hull_meV_per_atom": 113, "magnetic_order": "antiferromagnetic", "kind_of_order_is_decided_in_this_method": false}, "notes_on_the_results": {"notes": ["Within 1.5 eV of the Fermi level the density of states, per eV and atom and averaged over about 0.1 eV, is highest (0.90) at −1.25 eV. Within 1.5 eV of the Fermi level it is lowest (0.080) at −0.70 eV.", "The remaining notes are on the crystal's structure and ground state.", "The magnetic order is undecided, since the lowest states are too close to rank with confidence.", "The electrons with a U may settle in several states, and this is the lowest that a search found in this cell.", "The crystal comes out as a metal with its U, which suits insulators: a U favours moments, and an order of charges or orbitals that would open a gap can be missed."]}, "run_times": {"this_property": ["Our DFT code, r²SCAN+U single point with density of states, 2 runs (40 atoms, 5×5×5 k-mesh, 9×9×9 k-mesh for the density of states, spin-polarised): 87 to 92 s each on 16 vCPUs (Intel Xeon).", "Of these, the runs added for the analysis of the shells (methods run: r²SCAN+U) used 23 vCPU-minutes.", "Of these, the runs added for the analysis of the Fermi level (methods run: r²SCAN+U) used 25 vCPU-minutes.", "A calculation may also rest on runs that weren't added for it."]}}